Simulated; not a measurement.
{"formula": "BeTe", "space_group": "P6_3mc", "property": "point defect", "of": {"defect": "interstitial Li"}, "method": {"name": "HSE06 supercell at one k-point, with the atoms held where r²SCAN left them after a search in PBEsol, and corrected for its size", "program": "VASP 6.6.1, with our DFT code for the band gap and the permittivities, and pydefect 0.10.1 for the correction"}, "notes": ["Charges from +1 to −1 were calculated, in a supercell of 48 atoms whose images lie 10.3 Å apart. There, at one mean-value k-point, away from Γ, VASP relaxed nine defect structures with PBEsol, and then, with r²SCAN, the best at each charge that the defect held. A relaxation stops, often at its first step in the second functional, once it is predicted to gain under 4 meV more in the first or 8 meV in the second, and that gain is counted. One that runs out of steps may have up to 50 meV left. The size correction (after Kumagai and Oba) uses a static permittivity of 7.9 to 8.3 by axis.", "Only the nearest neighbours are listed, so longer bonds may be left out.", "The remaining notes are on the crystal's structure and ground state.", "The gap in r²SCAN is typically 20 to 30% too narrow, by our tests.", "With spin–orbit coupling a gap in r²SCAN is usually too narrow, so it needn't be nearer the real one than the gap without."], "caution": "Some of these results are doubtful; see the notes after them.", "values": {"host_band_gap_eV": 2.92, "stable_charges": [1, 0], "transition_levels": [{"charges": "+1/0", "above_valence_band_eV": 2.84, "below_conduction_band_eV": 0.07, "kind": "shallow donor"}]}, "structure": {"cell": {"a": 3.987, "c": 6.582}, "sites": [["Be", "2b", "1/3", "2/3", 0], ["Te", "2b", "1/3", "2/3", 0.3736]], "relaxed_in": "r²SCAN", "starting_structure": "a calculated one from the Materials Project"}, "ground_state": {"method": "r²SCAN", "program": "our DFT code", "energy_above_hull_meV_per_atom": 6, "magnetic_order": "none"}, "notes_on_the_results": {"notes": ["VASP then ran HSE06 on three of the defect's structures and on the perfect cell, with the atoms held. Those are the states that were stable in r²SCAN or might become so, and the hybrid hasn't tested any other charge. The valence-band top is the perfect cell's highest level, moved by r²SCAN's step from its k-point to the true top, and the gap of 2.9 eV is HSE06's by our DFT code. These values leave out spin–orbit coupling, which narrows the ground state's gap by 0.29 eV.", "As the Fermi level rises through the gap, the defect's charge goes from +1 to 0. (+1/0) is shallow: no deeper state of its electron was found, and a hydrogen-like model with a calculated band mass of 0.36 free-electron masses binds it by roughly 0.075 eV. No negative state was found to be stable in the gap.", "Counting from the valence-band top, the study from r²SCAN's energies, in the same gap, has (+1/0) shallow, about 0.075 eV from the conduction-band bottom by a hydrogen-like model.", "At a charge of +1, it has 3 Be at 2.56 Å and 6 Te at 2.79 to 2.91 Å.", "A shallow level's depth isn't the hybrid's own, since the model takes its mass and permittivity from the study in r²SCAN. HSE06 often makes so wide a gap too narrow, by a few tenths of an eV or, in the widest, by over 2 eV, so levels may lie further from one edge or both than is given, and one just inside the true gap may be missed.", "The remaining notes are on the crystal's structure and ground state.", "The crystal lies 6 meV per atom above another structure of this formula, one from the Materials Project in space group F-43m."], "on_the_method": {"known_error": "This sort of defect wasn't checked systematically, but donors' levels deeper than 0.1 eV were 0.3 eV from measured ones on average, and anion vacancies' 0.5 eV."}}, "run_times": {"this_property": ["Our DFT code, r²SCAN single point (4 atoms, 144 k-points): 3 s on 4 vCPUs (AMD EPYC).", "Our DFT code, HSE06 single point (4 atoms, 144 k-points): 9 s on 16 vCPUs (AMD EPYC).", "Our DFT code, r²SCAN single point with band energies (4 atoms, 320 k-points, bands at 4 k-points): 8 s on 4 vCPUs (AMD EPYC).", "Our DFT code, r²SCAN DFPT Γ-point phonons, permittivity and Born charges with their ground state (4 atoms, 144 k-points, 600-point k-mesh for the density and further k-points of its own for the field's response): 31 s on 4 vCPUs (AMD EPYC).", "pydefect, finite-size charge corrections, 10 runs: 2 to 3 s each on 4 vCPUs (AMD EPYC), summing to 21 s.", "Its runs, timed or not, include those on the perfect crystal, and the semilocal search for the defect's structures."]}}